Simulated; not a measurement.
{"formula": "BaSr3Si2", "space_group": "Pmc2_1", "property": "Seebeck coefficient against doping and temperature", "of": {"carriers": "electrons"}, "method": {"name": "Boltzmann equation at a constant relaxation time, on r²SCAN's bands with spin–orbit coupling", "program": "The DFT code and BoltzTraP2 26.3.1", "known_error": "In our tests on 18 doped crystals with gaps under 1 eV in r²SCAN, it missed 76 measured coefficients by 24 μV/K in the median, and nine in ten by under 100. Our checks add no k-points between the lines that a note describes, so a value can occasionally be off by several times what they show, above all where many bands cross near an edge, as in a supercell."}, "notes": ["The undoped values hang on the gap, and the coefficient above all on the assumption that electrons and holes have the same relaxation time. At 300 K they hold only for a perfect crystal, since a real one's defects can outnumber so few carriers.", "Each mass is that of one parabolic band with as many electrons and the same conductivity or Seebeck coefficient. Those are of the electrons alone, and count the undoped crystal's own among them.", "The values without an axis are for grains of all orientations side by side.", "While one sign of carrier conducts, the coefficient depends on how the relaxation time changes with energy, and not on its length. The second set of values has scattering in proportion to the density of states, which in doped crystals missed measurements by more, nearly always falling short, and sometimes had the wrong sign.", "Doping only moves the Fermi level in the static crystal's bands, which is crude at 10²¹ per cm³. Phonon drag and polarons are left out, and whether the crystal can be so doped or so heated isn't calculated."], "caution": "Some of these results are doubtful; see the notes after them.", "structure": {"cell": {"a": 5.198, "b": 9.618, "c": 8.353}, "sites": [["Ba", "2a", 0, 0.0756, 0], ["Sr", "2a", 0, 0.3314, 0.3726], ["Sr", "2b", 0.5, 0.174, 0.6678], ["Sr", "2b", 0.5, 0.4254, 0.0439], ["Si", "2a", 0, 0.3547, 0.7589], ["Si", "2b", 0.5, 0.1516, 0.2786]], "relaxed_in": "r²SCAN", "starting_structure": "a calculated one from the Alexandria database"}, "values": {"net_doping_per_cm3": [1e+18, 1e+19, 1e+20, 1e+21], "seebeck_coefficient_microvolt_per_K": {"300 K": [-326, -148, -46, null], "600 K": [-247, -232, -95, null], "900 K": [-143, -216, -147, -85]}, "seebeck_coefficient_with_scattering_by_density_of_states_microvolt_per_K": {"300 K": [-271, -97, -10, null], "600 K": [-282, -169, -29, null], "900 K": [-195, -183, -58, 53]}, "seebeck_coefficient_by_axis_microvolt_per_K": {"a": {"300 K": [-323, -145, -45, null], "600 K": [-223, -228, -92, null], "900 K": [-129, -205, -139, -63]}, "b": {"300 K": [-336, -158, -53, null], "600 K": [-326, -248, -103, null], "900 K": [-208, -250, -152, -79]}, "c": {"300 K": [-328, -150, -45, null], "600 K": [-280, -236, -99, null], "900 K": [-147, -227, -170, -133]}}, "conductivity_over_relaxation_time_1e18_per_ohm_m_s": {"300 K": [0.12, 1.1, 7.6, null], "600 K": [0.17, 0.95, 7.0, null], "900 K": [0.73, 1.1, 6.0, 27]}, "conductivity_over_relaxation_time_by_axis_1e18_per_ohm_m_s": {"a": {"300 K": [0.25, 2.3, 15, null], "600 K": [0.36, 1.9, 14, null], "900 K": [1.5, 2.2, 12, 46]}, "b": {"300 K": [0.048, 0.47, 3.9, null], "600 K": [0.07, 0.43, 3.6, null], "900 K": [0.31, 0.5, 3.1, 13]}, "c": {"300 K": [0.063, 0.58, 4.0, null], "600 K": [0.087, 0.5, 3.8, null], "900 K": [0.39, 0.59, 3.4, 22]}}, "undoped_seebeck_coefficient_microvolt_per_K": {"300 K": -96, "600 K": -99, "900 K": -128}, "undoped_seebeck_coefficient_with_scattering_by_density_of_states_microvolt_per_K": {"300 K": -419, "600 K": -253, "900 K": -194}, "undoped_seebeck_coefficient_by_axis_microvolt_per_K": {"a": {"300 K": -19, "600 K": -63, "900 K": -113}, "b": {"300 K": -368, "600 K": -242, "900 K": -196}, "c": {"300 K": -322, "600 K": -156, "900 K": -130}}, "undoped_conductivity_over_relaxation_time_1e18_per_ohm_m_s": {"300 K": 0.0018, "600 K": 0.13, "900 K": 0.71}, "undoped_conductivity_over_relaxation_time_by_axis_1e18_per_ohm_m_s": {"a": {"300 K": 0.004, "600 K": 0.28, "900 K": 1.4}, "b": {"300 K": 0.00054, "600 K": 0.047, "900 K": 0.3}, "c": {"300 K": 0.00073, "600 K": 0.061, "900 K": 0.38}}, "undoped_carriers_of_each_sign_per_cm3": {"300 K": 8600000000000000.0, "600 K": 8.5e+17, "900 K": 6.8e+18}, "fermi_level_above_the_conduction_band_bottom_eV": {"300 K": [-0.03, 0.05, 0.22, null], "600 K": [-0.11, 0.0, 0.2, null], "900 K": [-0.1, -0.05, 0.16, 0.46]}, "conductivity_mass_in_electron_masses": {"300 K": [0.23, 0.25, 0.37, null], "600 K": [0.29, 0.3, 0.4, null], "900 K": [0.37, 0.37, 0.47, 1.0]}, "seebeck_mass_in_electron_masses": {"300 K": [0.27, 0.28, 0.34, null], "600 K": [0.3, 0.3, 0.36, null], "900 K": [0.35, 0.36, 0.43, 0.99]}, "highest_power_factor_over_relaxation_time_1e10_W_per_m_K2_s": {"300 K": 3.9, "600 K": 12, "900 K": 20}, "doping_at_that_power_factor_per_cm3": {"300 K": 8e+20, "600 K": 1e+21, "900 K": 1e+21}, "seebeck_coefficient_at_that_power_factor_microvolt_per_K": {"300 K": -38, "600 K": -64, "900 K": -85}, "with_a_coefficient_of_at_least_100_microvolt_per_K": {"highest_power_factor_over_relaxation_time_1e10_W_per_m_K2_s": {"300 K": 2.4, "600 K": 6.5, "900 K": 17}, "doping_at_that_power_factor_per_cm3": {"300 K": 1e+19, "600 K": 5e+19, "900 K": 4e+20}, "seebeck_coefficient_at_that_power_factor_microvolt_per_K": {"300 K": -141, "600 K": -131, "900 K": -100}}, "gap_of_these_bands_eV": 0.34}, "ground_state": {"method": "r²SCAN", "program": "dft", "energy_above_hull_meV_per_atom": 4, "magnetic_order": "none"}, "notes_on_the_results": {"notes": ["The undoped crystal's own electrons and holes change the coefficient by 10 μV/K or more up to 10¹⁸ per cm³ at 600 K and up to 10¹⁹ at 900 K, and the second set's often at heavier doping and lower temperature too. Those values hang on the gap, and on giving electrons and holes the same relaxation time. r²SCAN usually makes a gap too narrow. HSE06 gives these bands a gap of 0.56 eV.", "The bands have a gap of 0.34 eV, against a gap of 0.34 eV without spin–orbit coupling.", "Within 0.3 eV of their bottom, the conduction bands have minima at Γ (one valley).", "The sums count the calculated bands' states within 1.2 eV of the band edges, with BoltzTraP2's limit on the Fermi function's argument (fd._FD_XMAX) set to 60. For the second set, our script finds the mean squared velocity at each energy in bins of 0.005 meV, on up to eight randomly shifted k-meshes.", "BoltzTraP2 interpolated the bands from 288 k-points that symmetry leaves distinct, and misses further points near the edges by about 3 meV. The crystal's lattice planes lie up to 9.6 Å apart, so each k-point near a band edge was put on a line of 12 across the zone, at right angles to those planes. As a check, the sums were repeated with lines of half as many, and with a Fourier series that is smoother from one line to the next, each time with other random shifts. That changes the given tables of Seebeck coefficients and conductivities by 3% or less, with a coefficient's size taken as at least 86 μV/K and at most 500.", "A null Seebeck coefficient at one doping is where the Fermi level would lie over 0.5 eV beyond the gap, which wasn't calculated.", "The highest power factor is sought among the dopings of 10¹⁷ to 10²¹ per cm³ that give the coefficient the carriers' own sign, and leave the Fermi level within 0.5 eV of the gap. At 300, 600 and 900 K it is still rising at one of those limits. At 300, 600 and 900 K its coefficient is under 100 μV/K in size, so the carriers' own conduction of heat would leave a poor thermoelectric.", "The remaining notes are on the crystal's structure and ground state.", "In r²SCAN, a gap as narrow as this crystal's is often half the real one, or less."]}, "run_times": {"this_property": ["r²SCAN+SOC single point with band energies, 4 runs (12 atoms, 54 k-points): from 42 s (bands at 16 k-points) to 59 s (bands at 24 k-points) on 16 vCPUs (Intel Xeon), summing to 3.5 min.", "r²SCAN+SOC single point with band energies (12 atoms, 54 k-points, bands at 216 k-points): 5.8 min on 16 vCPUs (Intel Xeon).", "BoltzTraP2, band interpolation and Boltzmann transport, 3 runs (12 atoms, 30 bands): from 31 s to 42 s (both of those: 288 irreducible k-points) on 4 vCPUs (Intel Xeon), summing to 1.8 min.", "BoltzTraP2, band interpolation and search for valleys (12 atoms, 30 bands, 78 irreducible k-points): 6 s on 4 vCPUs (AMD EPYC).", "Together these used 2.6 vCPU-hours."]}}